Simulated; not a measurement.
{"formula": "ScInO2Cl2", "space_group": "Pmm2", "property": "relaxed structure and formation energy", "method": {"name": "r²SCAN+rVV10", "program": "dft", "known_error": "On layered crystals in our tests, it missed measured formation enthalpies by 0.08 eV per atom and volumes by 1.9% on average. Its competing phases and elements may have used any of our builds. Put on one zero, their energies agreed within 0.13 meV per atom in nine of ten, but about one magnetic run in fifty ended in another state."}, "notes": ["A learned potential took the relaxation's first steps, and DFT finished it. No distortion of lower symmetry was looked for, except any that an order of spins or orbitals brings, so the crystal may be unstable against one.", "The hull is built from a list of measured and predicted phases of these elements, in the same method. Most of those were relaxed by a learned potential and then loosely by DFT, which in a few left the potential's cell as it was.", "In our tests the cohesive energies of 22 transition metals missed by 0.4 eV per atom on average, and a compound carries its elements' errors in proportion.", "A label such as O1 counts that element's sites, in the structure's order.", "Our list of phases has no other structure of this formula, so none was compared.", "The gap in r²SCAN+rVV10 is typically 20 to 30% too narrow, by our tests."], "values": {"formation_energy_eV_per_atom": -2.494, "energy_above_hull_meV_per_atom": 52, "cohesive_energy_eV_per_atom": 5.02, "band_gap_eV": 3.83, "gap_is_direct": false, "least_direct_gap_eV": 4.16, "density_g_per_cm3": 3.85, "volume_Å3_per_atom": 18.89, "magnetic_order": "none", "dimensions_of_bonding": 2, "is_polar": true, "nearest_neighbours_Å": {"Sc–O": 2.08, "In–O": 2.12, "In–Cl": 2.51, "Sc–Cl": 2.51}, "neighbours": {"Sc": "4 O (2 at 2.08 and 2 at 2.16 Å) and 2 Cl at 2.51 Å", "In": "4 O (2 at 2.12 and 2 at 2.24 Å) and 2 Cl at 2.51 Å", "O1": "2 Sc at 2.08 Å and 2 In at 2.24 Å", "O2": "2 In at 2.12 Å and 2 Sc at 2.16 Å", "Cl1": "2 In at 2.51 Å (89° apart)", "Cl2": "2 Sc at 2.51 Å (88° apart)"}, "shortest_distances_of_other_pairs_Å": {"Sc–In": 3.3, "Sc–Sc": 3.51, "In–In": 3.51}, "lowest_mixture_of_other_formulas": [{"formula": "Sc2O3", "space_group": "Ia-3", "share_of_atoms": 0.417, "formation_energy_eV_per_atom": -3.914, "structure_is_from": "the Materials Project"}, {"formula": "InCl3", "space_group": "C2/m", "share_of_atoms": 0.333, "formation_energy_eV_per_atom": -1.461, "structure_is_by_analogy": true}, {"formula": "InOCl", "space_group": "Pmmn", "share_of_atoms": 0.25, "formation_energy_eV_per_atom": -1.715, "structure_is_from": "the Materials Project"}], "energy_above_that_mixture_meV_per_atom": 52}, "structure": {"cell": {"a": 3.508, "b": 3.999, "c": 8.078}, "sites": [["Sc", "1a", 0, 0, 0], ["In", "1d", 0.5, 0.5, 0.2425], ["O", "1b", 0, 0.5, 0.0706], ["O", "1c", 0.5, 0, 0.1567], ["Cl", "1b", 0, 0.5, 0.4644], ["Cl", "1c", 0.5, 0, 0.777]], "relaxed_in": "r²SCAN+rVV10", "before_relaxation": {"source": "a calculated one from the Open Quantum Materials Database", "space_group": "Pmm2", "cell": {"a": 3.526, "b": 4.039, "c": 8.216}, "sites": [["Sc", "1a", 0, 0, 0], ["In", "1d", 0.5, 0.5, 0.2409], ["O", "1b", 0, 0.5, 0.0692], ["O", "1c", 0.5, 0, 0.1548], ["Cl", "1b", 0, 0.5, 0.4603], ["Cl", "1c", 0.5, 0, 0.781]]}}, "notes_on_the_results": {"notes": ["Through its 4 O and 2 Cl, Sc shares edges with 2 Sc and 4 In, and corners with 2 Sc (Sc–O–Sc 148°). Through its 4 O and 2 Cl, In shares edges with 4 Sc and 2 In, and corners with 2 In (In–O–In 142°).", "The strongest bonds, judged by their lengths, form layers, and the shortest contact between those is Cl–Cl at 3.67 Å.", "The formation energy is relative to hcp Sc (ferromagnetic in r²SCAN+rVV10, unlike the real metal; the moments lower that metal by about 40 meV per Sc atom), fcc In, O₂ molecules and Cl₂ molecules.", "No moments survive from a start with parallel spins.", "The band gap is indirect, from the zone-boundary point k = (0.5, 0.5, 0) to Γ. The least direct gap lies at Γ. Here k is in the reciprocal axes of the conventional cell."]}, "run_times": {"relaxation_and_ground_state": ["The learned potential PET-MAD, first guess at the structure, which DFT may not use (6 atoms): 9 s on 4 vCPUs (AMD EPYC).", "r²SCAN+rVV10 single point (6 atoms, 80 k-points, spin-polarised): 20 s on 4 vCPUs (Intel Xeon).", "r²SCAN+rVV10 relaxation (6 atoms, 80 k-points, 8 steps): 27 s on 4 vCPUs (Intel Xeon).", "r²SCAN+rVV10 relaxation (6 atoms, 336 k-points, 2 steps): 6 s on 16 vCPUs (Intel Xeon).", "r²SCAN+rVV10 single point with band energies, 3 runs (6 atoms, 80 k-points): from 9 s (bands at 15 k-points) to 19 s (bands at 111 k-points) on 4 vCPUs (Intel Xeon), summing to 38 s.", "Together these used 7.9 vCPU-minutes."]}}